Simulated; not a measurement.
{"formula": "LiSrSbS3", "space_group": "P2_1/c", "property": "spin–orbit splittings at the band edges", "method": {"name": "r²SCAN with spin–orbit coupling", "program": "dft", "known_error": "In our tests on 11 semiconductors with no atom heavier than tellurium, r²SCAN's split-off energies were typically 5% under the measured ones (in Carrier and Wei, arXiv:cond-mat/0403409), while its gaps are usually too narrow, and its spin splittings have had only one test against measurement (Sakano et al., arXiv:1205.3005)."}, "notes": ["The bands, and so the gap, were made self-consistent with spin–orbit coupling, with no atom moved.", "The crystal has an inversion, which with time reversal keeps every level twofold, so no band's spins are split.", "Coordinates of k are in the reciprocal axes of the conventional cell.", "The remaining notes are on the crystal's structure and ground state.", "The gap in r²SCAN is typically 20 to 30% too narrow, by our tests."], "values": {"r²SCAN_gap_without_the_coupling_eV": 2.06, "r²SCAN_gap_with_the_coupling_eV": 2.03, "valence_top_at": "near k = (0.42, 0, −0.08)", "conduction_bottom_at": "zone-boundary point k = (0.5, 0, 0)", "valence_spin_splitting_meV": 0, "valence_spin_splitting_coefficient_α_eV_Å": 0, "conduction_spin_splitting_meV": 0, "conduction_spin_splitting_coefficient_α_eV_Å": 0}, "structure": {"cell": {"a": 5.999, "b": 12.4, "c": 7.974, "beta": 90.68}, "sites": [["Li", "4e", 0.2605, 0.2297, 0.1444], ["Sr", "4e", 0.2554, 0.5758, 0.1523], ["Sb", "4e", 0.2311, 0.5929, 0.6505], ["S", "4e", 0.1694, 0.1228, 0.8617], ["S", "4e", 0.2409, 0.0658, 0.3442], ["S", "4e", 0.3194, 0.7292, 0.8663]], "relaxed_in": "r²SCAN", "starting_structure": "a measured one from the Crystallography Open Database"}, "ground_state": {"method": "r²SCAN", "program": "dft", "energy_above_hull_meV_per_atom": 1, "magnetic_order": "none"}, "notes_on_the_results": {"notes": ["Without the coupling, neither edge is a threefold level that lies clear of the other bands, so no split-off energy is given."]}, "run_times": {"this_property": ["r²SCAN+SOC single point with band energies (24 atoms, 16 k-points, with a search for the band edges over many further k-points): 39 s on 16 vCPUs (AMD EPYC)."]}}